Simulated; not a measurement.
{"formula": "CoAsS", "space_group": "Pmn2_1", "property": "point defect", "of": {"defect": "Br on S's site"}, "method": {"name": "r²SCAN supercell at one k-point, searched from several starting structures in PBEsol, corrected for its size, and set against HSE06's band edges", "program": "VASP 6.6.1, with our DFT code for the band edges and the permittivity, and pydefect 0.10.1 for the correction", "known_error": "Twenty donors' levels were 0.15 eV from measured ones on average, but the seven deeper than 0.1 eV were 0.4 off and the worst 1.4; formation energies were 0.5 eV off for Schottky and Frenkel pairs, nearly all in halides, and a like calculation of neutral oxygen vacancies was 0.8 eV off; those tests had no host whose gap r²SCAN closes."}, "notes": ["Br₂ is taken as no richer than at 1000 K and 1 bar, and all else is at 0 K.", "Only the nearest neighbours are listed, so longer bonds may be left out. HSE06 may make the gap of a non-magnetic compound of Co far too wide, as it does pyrite's by over 1 eV, so levels may lie nearer one edge or both than is given. The edges' error also passes into the formation energies of charged states, and of those with a shallow or localised carrier."], "caution": "Some of these results are doubtful; see the notes after them.", "values": {"host_band_gap_eV": 0.82, "stable_charges": [1, 0], "further_charges_may_be_stable": true, "transition_levels": [{"charges": "+1/0", "above_valence_band_eV": 0.8, "below_conduction_band_eV": 0.02, "kind": "shallow donor"}], "formation_energy_with_fermi_level_at_valence_band_top_eV": {"+1": 1.46, "0": 2.26}, "formation_energy_with_fermi_level_in_mid_gap_eV": 1.87, "growth_for_these_energies": {"favours_the_defect": "most", "chemical_potentials_from_elements_at_0_K_eV": {"Br": -1.08, "S": -1.03}, "in_equilibrium_with": ["Br₂ gas at 1000 K and 1 bar", "elemental Co", "solid CoAs₂ from the Materials Project"]}}, "structure": {"cell": {"a": 3.467, "b": 4.585, "c": 5.546}, "sites": [["Co", "2a", 0, 0.2388, 0], ["As", "2a", 0, 0.4585, 0.3758], ["S", "2a", 0, 0.0512, 0.6258]], "relaxed_in": "r²SCAN", "starting_structure": "a measured one from the Crystallography Open Database"}, "ground_state": {"method": "r²SCAN", "program": "our DFT code", "energy_above_hull_meV_per_atom": 0, "magnetic_order": "none"}, "notes_on_the_results": {"notes": ["Charges from +1 to −1 were calculated, in a supercell of 60 atoms whose images lie 10.0 Å apart. There, at one mean-value k-point, away from Γ, VASP relaxed ten defect structures with PBEsol, and then, with r²SCAN, the best at each charge that the defect held. A relaxation stops, often at its first step in the second functional, once it is predicted to gain under 4 meV more in the first or 8 meV in the second, and that gain is counted. One that runs out of steps may have up to 50 meV left. The size correction (after Kumagai and Oba) uses a static permittivity of 20 to 23 by axis. That permittivity may not be converged.", "Aligned by the mean electrostatic potential, HSE06's valence-band top lies 0.28 eV below r²SCAN's, and its conduction-band bottom 0.50 eV above r²SCAN's, whose gap is 0.05 eV with the supercell's settings. Since its bands meet or nearly do, r²SCAN's edges needn't be the same states as HSE06's, so whatever rests on them is rough. Unless it is said below, a deep level stays put while those edges move, so its depth changes by that edge's shift.", "The level (+1/0) is shallow: no deeper state of its electron was found by a search that began in PBEsol, and a hydrogen-like model with a calculated band mass of 0.84 free-electron masses binds it by roughly 0.023 eV.", "At a charge of +1, it has 3 Co at 2.31 to 2.40 Å and 1 As at 2.53 Å, where S had 3 Co at 2.25 to 2.29 Å and 1 As at 2.33 Å.", "This method can miss carriers that trap themselves on low-spin Co in its oxides, so it may miss one on Co here, and a shallow level may in truth be deep. At a charge of −1 the extra electrons spread widely from each of the search's usual starting structures that settled in PBEsol, whose conduction band lies too low. So four distorted starting structures were relaxed again at a k-point where that band lies 0.15 eV higher. None gave a settled structure with those electrons localised in the gap. A DX centre isn't ruled out.", "The remaining notes are on the crystal's structure and ground state.", "The crystal's relaxation began in space group P2_1 with 6 atoms in the primitive cell, and ended within 0.03 Å of the higher symmetry of space group Pmn2_1.", "In r²SCAN, a gap as narrow as this crystal's is often half the real one, or less."]}, "run_times": {"this_property": ["Our DFT code, r²SCAN single point (6 atoms, 96 k-points): 7 s on 4 vCPUs (AMD EPYC).", "Our DFT code, HSE06 single point with band energies (6 atoms, 192 k-points, bands at 5 k-points): 79 s on 16 vCPUs (AMD EPYC).", "Our DFT code, HSE06 single point (6 atoms, 192 k-points): 46 s on 16 vCPUs (AMD EPYC).", "Our DFT code, r²SCAN single point with band energies (6 atoms, 250 k-points, bands at 4 k-points): 9 s on 4 vCPUs (AMD EPYC).", "Our DFT code, r²SCAN DFPT Γ-point phonons, permittivity and Born charges with their ground state (6 atoms, 240 k-points, further k-points of its own for the field's response): 31 s on 16 vCPUs (AMD EPYC).", "pydefect, finite-size charge corrections, 9 runs: 2 s each on 4 vCPUs (AMD EPYC), summing to 18 s.", "Its runs, timed or not, include those on the perfect crystal, and any on an element, but not those behind its hull of competing phases."]}}